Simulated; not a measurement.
{"formula": "C10H8F3NO", "space_group": "P-1", "property": "band gap under pressure", "method": {"name": "r²SCAN+rVV10, from cells of slightly less and more volume with the shape and atoms relaxed, at 0 K", "program": "dft", "known_error": "In our tests of r²SCAN on nine mostly stiff crystals without moments, the gap's dE/d ln V was on average 1.0 eV from the measured one and its dE/dP 7 meV per GPa, though a soft crystal's error per GPa can be many times that."}, "notes": ["Its molecules, chains or layers are only weakly bound to one another, so the modulus, and any slope per GPa, is rough.", "The remaining notes are on the crystal's structure and ground state.", "In a crystal of molecules, the gap in r²SCAN+rVV10 was typically 35 to 45% narrower than by G₀W₀ in our tests."], "structure": {"cell": {"a": 6.415, "b": 7.39, "c": 9.689, "alpha": 73.28, "beta": 77.42, "gamma": 82.39}, "sites": [["C", "2i", 0.0488, 0.2257, 0.4882], ["C", "2i", 0.0894, 0.8057, 0.2156], ["C", "2i", 0.1145, 0.6478, 0.7211], ["C", "2i", 0.1145, 0.1209, 0.7327], ["C", "2i", 0.156, 0.7004, 0.4613], ["C", "2i", 0.1867, 0.1343, 0.5839], ["C", "2i", 0.226, 0.7161, 0.313], ["C", "2i", 0.2697, 0.6087, 0.5865], ["C", "2i", 0.2711, 0.2214, 0.2502], ["C", "2i", 0.2804, 0.2845, 0.0819], ["H", "2i", 0.0764, 0.5184, 0.8072], ["H", "2i", 0.143, 0.8189, 0.0995], ["H", "2i", 0.1785, 0.7442, 0.7649], ["H", "2i", 0.2211, 0.0506, 0.8081], ["H", "2i", 0.3017, 0.4568, 0.598], ["H", "2i", 0.3438, 0.0743, 0.5459], ["H", "2i", 0.3855, 0.6602, 0.2728], ["H", "2i", 0.422, 0.669, 0.5719], ["O", "2i", 0.4355, 0.1488, 0.2941], ["N", "2i", 0.0835, 0.2603, 0.334], ["F", "2i", 0.1176, 0.232, 0.0387], ["F", "2i", 0.2787, 0.4751, 0.0316], ["F", "2i", 0.4611, 0.2114, 0.0143]], "relaxed_in": "r²SCAN+rVV10", "starting_structure": "a measured one from the Crystallography Open Database"}, "values": {"gap_slope_with_pressure_meV_per_GPa": -118, "gap_slope_with_log_volume_eV": 1.33, "least_direct_gap_slope_with_log_volume_eV": 1.33, "hydrostatic_bulk_modulus_GPa": 11.2}, "ground_state": {"method": "r²SCAN+rVV10", "program": "dft", "energy_above_hull_meV_per_atom": 288, "band_gap_eV": 3.26, "magnetic_order": "none"}, "notes_on_the_results": {"notes": ["With 2% less and more volume (steps of 0.02 in ln V), and the shape and atoms relaxed, the pressure changes by +0.25 and −0.20 GPa, which is a bulk modulus of 11.2 GPa. Each 1% of volume changes a by −0.01%, b by 0.68% and c by 0.22%, and the angles too.", "The r²SCAN+rVV10 gap changes by −25 meV when squeezed and by +28 meV when stretched, so dE/d ln V is 1.33 eV and dE/dP is −118.2 meV per GPa.", "The gap stays direct, so the least direct gap has nearly the same slope.", "The remaining notes are on the crystal's structure and ground state.", "Its volume ends 11% smaller than in the measured structure from which it began. The calculation leaves out thermal and zero-point expansion."]}, "run_times": {"this_property": ["r²SCAN+rVV10 relaxation in a fixed cell, 11 runs (46 atoms, 100 k-points): from 24 s (1 step) to 2.5 min (9 steps) on 16 vCPUs, summing to 15 min.", "r²SCAN+rVV10 single point with band energies, 3 runs (46 atoms, 24 k-points): from 15 s to 33 s (both of those: bands at 77 k-points) on 16 vCPUs (Intel Xeon), summing to 65 s.", "Together these used 4.3 vCPU-hours."]}}